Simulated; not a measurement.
{"formula": "MgS", "space_group": "Fm-3m", "property": "the electronic and static permittivities, Born charges and optical vibrations at Γ", "method": {"name": "the dielectric response, starting from the crystal as relaxed in r²SCAN+rVV10", "program": "our DFT code", "run_in": "r²SCAN+rVV10", "as_run": ["Our DFT code calculated the response to a field by perturbation theory in r²SCAN, and the vibrations at Γ from displacements in r²SCAN+rVV10, for the relaxed crystal."], "by_quantity": ["birefringence: r²SCAN, of the electrons alone, at long wavelengths; in size", "electronic permittivity: r²SCAN", "refractive index: r²SCAN, of the electrons alone, at long wavelengths"], "in_general": "Perturbation theory gives the electronic permittivity and, except in most magnets, the Born charges. Where it can't take the ground state's functional, another stands in. Harmonic vibrations give the ions' part. Against measurements, r²SCAN's electronic permittivity was typically 5% off (HSE06's 2%), at worst 31% high or 66% low, and the top frequency 3%. Across 120 crystals, r²SCAN's static permittivity was typically 4% off below 20, and 21% above. Our DFT code gives the electrons' response and force constants. A repeat uses VASP. Our own scripts take slopes where runs give only forces or Berry phases, impose symmetry and sum rules, find the modes, and apply Gonze and Lee's formulas."}, "notes": ["Our DFT code calculated the response to a field by perturbation theory in r²SCAN, and the vibrations at Γ from displacements in r²SCAN+rVV10, for the relaxed crystal."], "structure": {"cell": {"a": 5.19}, "sites": [["Mg", "4a", 0, 0, 0], ["S", "4b", 0.5, 0.5, 0.5]], "relaxed_in": "r²SCAN+rVV10", "starting_structure": "a measured one from the Crystallography Open Database"}, "values": {"electronic_permittivity": "4.9 (in r²SCAN)", "static_permittivity": 14.0, "refractive_index": "2.214 (in r²SCAN)", "birefringence": "0 (in r²SCAN)", "lowest_optical_vibration_at_Γ_in_cm⁻¹": 244, "highest_vibration_at_Γ_without_the_longitudinal_shift_in_cm⁻¹": 244, "highest_vibration_at_Γ_with_the_longitudinal_shift_in_cm⁻¹": 411}, "notes_on_the_results": {"notes": ["Electronic permittivity ε∞, with the ions held: 4.90. Well below the gap and above the vibrations, the mean gives a refractive index of 2.214.", "Born charges in e, as means over directions: Mg +2.30, S −2.30.", "Static permittivity, with the ions free and the cell held: 14.0. The ions' part comes from the vibration at 244 cm⁻¹, whose kinetic energy is 57% Mg and 43% S.", "Optical vibrations at Γ, without the longitudinal shift, in cm⁻¹: 244* (×3). Those marked * are infrared-active. With the field that a long polar wave brings, the highest frequency in any direction is 411 cm⁻¹."]}, "run_times": {"this_calculation": ["Our DFT code, r²SCAN+rVV10 finite-difference Γ-point phonons with their ground state (2 atoms, 6×6×6 k-mesh): 15 s on 4 vCPUs (Intel Xeon).", "Our DFT code, r²SCAN DFPT permittivity and Born charges with their ground state (2 atoms, 6×6×6 k-mesh, 6×6×6 k-mesh for the field's response in a reduced basis): 8 s on 4 vCPUs (Intel Xeon).", "Together these used 92 vCPU-seconds."]}}